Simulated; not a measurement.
{"formula": "Th2FeB10", "space_group": "Pbam", "property": "Bader charges", "method": {"name": "r²SCAN, with Bader's analysis of the density", "program": "our DFT code", "known_error": "In our tests on over 100 crystals, our DFT code's and VASP's mean charges of an element differed by 0.01 e in the median, and by about 0.3 e at most, in perchlorates, where our DFT code's match a calculation with all the electrons."}, "notes": ["Sites are numbered by element in the order of the structure's list, and are given only where an element's atoms differ by 0.05 e or more.", "A Bader charge is not an oxidation state: in a salt it's usually smaller, and in an alloy it also counts how the atoms share the space.", "Our own script averages the atoms' charges, and gives any maximum of the density on a bond between two like atoms of a non-metal or metalloid to those atoms.", "Electrons between the atoms, as in an electride, count as an atom's unless the density has a maximum there.", "The values leave out spin–orbit coupling."], "structure": {"cell": {"a": 5.625, "b": 11.232, "c": 4.18}, "sites": [["Th", "4g", 0.2108, 0.3695, 0], ["Fe", "2b", 0, 0, 0.5], ["B", "4h", 0.0391, 0.1873, 0.5], ["B", "4h", 0.1274, 0.5399, 0.5], ["B", "4h", 0.1485, 0.6969, 0.5], ["B", "8i", 0.2045, 0.1135, 0.2009]], "relaxed_in": "r²SCAN", "starting_structure": "a measured one from the Crystallography Open Database"}, "values": {"mean_charges_e": {"Th": 2.05, "Fe": 0.11, "B": -0.42}, "charges_of_unlike_sites_e": {"B1": -0.38, "B2": -0.44, "B3": -0.45, "B4": -0.41}, "mean_basin_volumes_Å3": {"Th": 19.2, "Fe": 10.5, "B": 8.3}}, "ground_state": {"method": "r²SCAN", "program": "our DFT code", "energy_above_hull_meV_per_atom": 0, "magnetic_order": "none"}, "run_times": {"this_property": ["Our DFT code, r²SCAN single point with Bader charges (26 atoms, 378 k-points): 28 s on 16 vCPUs (AMD EPYC)."]}}